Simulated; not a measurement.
{"formula": "LaNi6Sn6", "space_group": "Immm", "property": "Bader charges", "method": {"name": "r²SCAN, with Bader's analysis of the density", "program": "our DFT code", "known_error": "In our tests on over 100 crystals, our DFT code's and VASP's mean charges of an element differed by 0.01 e in the median, and by about 0.3 e at most, in perchlorates, where our DFT code's match a calculation with all the electrons."}, "notes": ["Sites are numbered by element in the order of the structure's list, and are given only where an element's atoms differ by 0.05 e or more.", "A Bader charge is not an oxidation state: in a salt it's usually smaller, and in an alloy it also counts how the atoms share the space.", "Our own script averages the atoms' charges, and gives any maximum of the density on a bond between two like atoms of a non-metal or metalloid to those atoms.", "Electrons between the atoms, as in an electride, count as an atom's unless the density has a maximum there.", "The values leave out spin–orbit coupling."], "values": {"mean_charges_e": {"La": 1.28, "Ni": -0.29, "Sn": 0.08}, "charges_of_unlike_sites_e": {"Sn1": 0.03, "Sn2": 0.18, "Sn3": 0.01}, "mean_basin_volumes_Å3": {"La": 20.2, "Ni": 13.8, "Sn": 19.9}}, "structure": {"cell": {"a": 5.465, "b": 8.673, "c": 9.385}, "sites": [["La", "2a", 0, 0, 0], ["Ni", "4h", 0, 0.2502, 0.5], ["Ni", "8k", 0.25, 0.25, 0.25], ["Sn", "4g", 0, 0.3401, 0], ["Sn", "4i", 0, 0, 0.339], ["Sn", "4j", 0.5, 0, 0.1734]], "relaxed_in": "r²SCAN", "starting_structure": "a calculated one from the Alexandria database"}, "ground_state": {"method": "r²SCAN", "program": "our DFT code", "energy_above_hull_meV_per_atom": 137, "magnetic_order": "none"}, "run_times": {"this_property": ["Our DFT code, r²SCAN single point with Bader charges (13 atoms, 500 k-points): 23 s on 16 vCPUs (Intel Xeon)."]}}